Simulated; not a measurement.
{"formula": "Nb4AlSb2", "space_group": "I4/mcm", "property": "optical response and colour of a metal", "method": {"name": "r²SCAN", "program": "dft", "known_error": "In our tests on 21 metals, its reflectance near 633 nm missed the measured one by 4 percentage points in the median, but by 19 to 28 in copper, TiN and AuAl₂, and in an earlier test by 38 in VN."}, "notes": ["The spectrum is that of independent particles, without local fields or spin–orbit coupling. The free electrons' damping isn't calculated, but taken as 0.1 eV. The transitions between bands are smeared by 0.1 eV, and their lifetimes, which would smooth peaks and dips, are left out.", "A reflectance is a flat surface's at normal incidence, and the colour is that of its mirror reflection in daylight. They and ε are means over polarisations. The film is free-standing and has that mean ε, and the sunlight is AM1.5G. The sphere is far smaller than the wavelength, and a value for a range is a mean over photon energy.", "The lowest plasmon is taken as the first energy at which ε₁ rises through zero with an ε₂ under 2, or under 5 if that zero is sharp. The strongest peak of energy loss can lie far higher. Over 8 eV ε₁ often grazes zero, so the plasmon can be many eV wide, and another zero could have counted. Its energy hasn't been tested against measurement."], "structure": {"cell": {"a": 10.49, "c": 4.999}, "sites": [["Nb", "16k", 0.0862, 0.2096, 0], ["Al", "4a", 0, 0, 0.25], ["Sb", "8h", 0.1434, 0.6434, 0]], "relaxed_in": "r²SCAN", "starting_structure": "a calculated one, made by putting other elements into a structure from the Materials Project or the Crystallography Open Database and relaxing it with the learned potential PET-OMat"}, "values": {"unscreened_plasma_energy_of_free_electrons_eV": 2.24, "least_unscreened_plasma_energy_over_polarisations_eV": 1.32, "polarisation_of_plasmon_and_onset": "along c", "lowest_plasmon_eV": 19.18, "interband_onset_eV": null, "reflectance_percent": {"450 nm": 52, "550 nm": 53, "633 nm": 53, "650 nm": 54}, "permittivity_at_633_nm": {"ε1": 7.7, "ε2": 25}, "interband_ε2": {"0.5 eV": 37, "0.75 eV": 36, "1 eV": 26, "1.25 eV": 24, "1.5 eV": 28, "2 eV": 25, "3 eV": 17, "5 eV": 12}, "colour_CIELAB": {"L*": 78, "a*": 0, "b*": 1, "C*": 1}, "sunlight_absorbed_by_an_opaque_piece_percent": 46, "daylight_through_a_10_nm_film_percent": 19, "width_of_hyperbolic_range_eV": 0.0, "absorption_of_a_small_sphere_in_water_um2_per_um3": {"400 to 700 nm": 11, "700 to 1350 nm": 3.7}, "mean_interband_ε2_from_800_to_2500_nm": 30}, "ground_state": {"method": "r²SCAN", "program": "dft", "energy_above_hull_meV_per_atom": 0, "magnetic_order": "none"}, "notes_on_the_results": {"notes": ["The free electrons' plasma energy is 2.24 eV (1.3 across c and 3.4 along c). The plasmon is given for light polarised along c, where the crystal conducts best. That polarisation's ε₁ first rises through zero at 0.68 eV, but with an ε₂ of 32 that is too damped to count as a plasmon. The lowest zero that is sharp, or has little loss, is the plasmon at 19.18 eV.", "Up to 8 eV, the mean ε₂ of the transitions between bands has a local peak of 30 at 1.6 eV. For light polarised along c, the ε₂ of the transitions between bands is already over 1 at 0.3 eV, the lowest energy that is looked at, so no onset is given. A clear window, in which it stays under 1 just above the plasmon, is looked for only where the plasmon lies under 5 eV.", "At 633 nm, depending on the polarisation, it reflects 55% across c and 50% along c, a contrast of 5 points.", "The absorption of a small sphere of it in water has no strong, clear peak between 0.5 and 5 eV, but rises to 43 μm² per μm³ by 5 eV. The sphere's plasmon needs ε₁ near −3.5 and a small ε₂.", "From 3.26 eV to 4.23 eV, ε₁ is negative for one polarisation and positive for another, and that is the widest of several such stretches. But to count as hyperbolic it has to be larger in size than ε₂ in both, and no such range is 0.05 eV wide. Within that stretch it comes nearest at 3.98 eV, where ε is −1.3 + 11i across c and 1.6 + 13i along c."]}, "run_times": {"this_property": ["r²SCAN single point with independent-particle optics (14 atoms, 320 k-points, 80-point k-mesh for the optics, 206 bands, k·p interpolation between the k-points): 2.1 min on 4 vCPUs (AMD EPYC)."]}}